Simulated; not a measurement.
{"series": "Ions by the loss of X from ReO2X, in the gas", "what_changes": "the ligand X", "about": "These values are gathered from the members' own records, and the series may have further members that aren't given here. A pair of members is compared in the methods that have both. The methods disagree on it if two put it in opposite orders, each by more than any stated margin, and it's otherwise too close to tell if one is within that margin. Signs are counted likewise. A percentage is null where the mean size is within the margin. Agreement between methods doesn't show that they're right.", "quantities": [{"quantity": "the threshold at 0 K of dissociative attachment, with the electron on what is lost, in eV", "methods_and_checks": ["A threshold is the least energy that an electron has to bring for the parts at rest, with no barrier or resonance calculated, and a negative one means that the step gives out energy. Single points in PySCF, in a triple-zeta basis with diffuse functions (quadruple zeta for CCSD(T)), on ωB97X-D3(BJ) structures, with a shared spin–orbit shift and, unless the value is vertical, zero-point energy. A member may never have been made. Each ion has the lowest form that any start reached. Other isomers weren't searched for, and may lie lower. Thresholds of attachment aren't checked against measurements."], "members": [{"member": "e⁻ + ReO2H → ReO2 + H⁻ (X = H)", "note": "The singlet of ReO2H lies too close to its triplet to be sure of its spin.", "ωB97M-V": 2.57, "PBE0-D3(BJ)": 2.62, "r²SCAN-D4": 2.61, "B2GP-PLYP-D3(BJ)": 2.75, "CCSD(T)": 2.53}, {"member": "e⁻ + ReO2Me → ReO2 + CH3⁻ (X = Me)", "ωB97M-V": 3.41, "PBE0-D3(BJ)": 3.4, "r²SCAN-D4": 3.41, "B2GP-PLYP-D3(BJ)": 3.57, "CCSD(T)": 3.33}, {"member": "e⁻ + ReO2F → ReO2 + F⁻ (X = F)", "ωB97M-V": 2.73, "PBE0-D3(BJ)": 2.62, "r²SCAN-D4": 2.78, "B2GP-PLYP-D3(BJ)": 2.79, "CCSD(T)": 2.69}, {"member": "e⁻ + ReO2Cl → ReO2 + Cl⁻ (X = Cl)", "ωB97M-V": 1.2, "PBE0-D3(BJ)": 1.15, "r²SCAN-D4": 1.23, "B2GP-PLYP-D3(BJ)": 1.43, "CCSD(T)": 1.24}, {"member": "e⁻ + ReO2Br → ReO2 + Br⁻ (X = Br)", "ωB97M-V": 0.84, "PBE0-D3(BJ)": 0.81, "r²SCAN-D4": 0.88, "B2GP-PLYP-D3(BJ)": 1.15, "CCSD(T)": 0.89}, {"member": "e⁻ + ReO2(NH2) → ReO2 + NH2⁻ (X = NH2, amido)", "ωB97M-V": 4.05, "PBE0-D3(BJ)": 4.02, "r²SCAN-D4": 4.05, "B2GP-PLYP-D3(BJ)": 4.17, "CCSD(T)": 3.95}, {"member": "e⁻ + ReO2(NMe2) → ReO2 + NMe2⁻ (X = NMe2, dimethylamido)", "ωB97M-V": 3.98, "PBE0-D3(BJ)": 3.92, "r²SCAN-D4": 3.94, "B2GP-PLYP-D3(BJ)": 4.27, "CCSD(T)": 4.03}, {"member": "e⁻ + ReO2(OH) → ReO2 + OH⁻ (X = OH, hydroxo)", "ωB97M-V": 3.54, "PBE0-D3(BJ)": 3.47, "r²SCAN-D4": 3.56, "B2GP-PLYP-D3(BJ)": 3.61, "CCSD(T)": 3.44}, {"member": "e⁻ + ReO2(OMe) → ReO2 + OCH3⁻ (X = OMe, methoxo)", "ωB97M-V": 3.35, "PBE0-D3(BJ)": 3.24, "r²SCAN-D4": 3.32, "B2GP-PLYP-D3(BJ)": 3.55, "CCSD(T)": 3.34}], "agreement": {"margin": 0.05, "all methods": {"on_each_member's_sign": {"agree": 9, "disagree": 0}, "on_each_pair's_order": {"agree": 32, "disagree": 1, "too_close_to_tell": 3}}, "PBE0-D3(BJ) against ωB97M-V": {"on_each_member's_sign": {"agree": 9, "disagree": 0}, "on_each_pair's_order": {"agree": 35, "disagree": 0, "too_close_to_tell": 1}, "mean_difference": -0.0467, "mean_absolute_difference_as_percent_of_the_mean_size": 2.0, "mean_absolute_difference_in_changes_between_members_as_percent_of_their_mean_size": 4.4}, "r²SCAN-D4 against ωB97M-V": {"on_each_member's_sign": {"agree": 9, "disagree": 0}, "on_each_pair's_order": {"agree": 36, "disagree": 0}, "mean_difference": 0.0122, "mean_absolute_difference_as_percent_of_the_mean_size": 1.0, "mean_absolute_difference_in_changes_between_members_as_percent_of_their_mean_size": 2.9}, "B2GP-PLYP-D3(BJ) against ωB97M-V": {"on_each_member's_sign": {"agree": 9, "disagree": 0}, "on_each_pair's_order": {"agree": 32, "disagree": 1, "too_close_to_tell": 3}, "mean_difference": 0.18, "mean_absolute_difference_as_percent_of_the_mean_size": 6.3, "mean_absolute_difference_in_changes_between_members_as_percent_of_their_mean_size": 8.1}, "CCSD(T) against ωB97M-V": {"on_each_member's_sign": {"agree": 9, "disagree": 0}, "on_each_pair's_order": {"agree": 34, "disagree": 1, "too_close_to_tell": 1}, "mean_difference": -0.0256, "mean_absolute_difference_as_percent_of_the_mean_size": 2.0, "mean_absolute_difference_in_changes_between_members_as_percent_of_their_mean_size": 5.5}}}, {"quantity": "the threshold at 0 K of dissociative ionisation, in eV", "methods_and_checks": ["A threshold is the least energy that an electron has to bring for the parts at rest, with no barrier or resonance calculated, and a negative one means that the step gives out energy. Single points in PySCF, in a triple-zeta basis with diffuse functions (quadruple zeta for CCSD(T)), on ωB97X-D3(BJ) structures, with a shared spin–orbit shift and, unless the value is vertical, zero-point energy. A member may never have been made. Each ion has the lowest form that any start reached. Other isomers weren't searched for, and may lie lower. The check that follows covers only the members that are marked as within it. On 16 measured thresholds of dissociative ionisation (of halomethanes, three hydrides and three carbonyls), ωB97M-V is off by a mean of 0.25 eV (2.1%), which passes the limit of 3% that was set beforehand, as do its trends."], "members": [{"member": "e⁻ + ReO2H → ReO2⁺ + H + 2 e⁻ (X = H)", "note": "The singlet of ReO2H lies too close to its triplet to be sure of its spin. The singlet of ReO2⁺ lies too close to its triplet to be sure of its spin.", "ωB97M-V": 12.67, "PBE0-D3(BJ)": 12.51, "r²SCAN-D4": 12.46, "B2GP-PLYP-D3(BJ)": 12.22, "CCSD(T)": 12.44}, {"member": "e⁻ + ReO2Me → ReO2⁺ + CH3 + 2 e⁻ (X = Me)", "note": "The singlet of ReO2⁺ lies too close to its triplet to be sure of its spin.", "ωB97M-V": 12.81, "PBE0-D3(BJ)": 12.62, "r²SCAN-D4": 12.46, "B2GP-PLYP-D3(BJ)": 12.49, "CCSD(T)": 12.57}, {"member": "e⁻ + ReO2F → ReO2⁺ + F + 2 e⁻ (X = F)", "note": "The singlet of ReO2⁺ lies too close to its triplet to be sure of its spin.", "ωB97M-V": 15.4, "PBE0-D3(BJ)": 15.14, "r²SCAN-D4": 15.24, "B2GP-PLYP-D3(BJ)": 15.1, "CCSD(T)": 15.22}, {"member": "e⁻ + ReO2Cl → ReO2⁺ + Cl + 2 e⁻ (X = Cl)", "note": "The singlet of ReO2⁺ lies too close to its triplet to be sure of its spin.", "ωB97M-V": 14.12, "PBE0-D3(BJ)": 13.97, "r²SCAN-D4": 13.98, "B2GP-PLYP-D3(BJ)": 13.9, "CCSD(T)": 13.95}, {"member": "e⁻ + ReO2Br → ReO2⁺ + Br + 2 e⁻ (X = Br)", "note": "The singlet of ReO2⁺ lies too close to its triplet to be sure of its spin.", "ωB97M-V": 13.41, "PBE0-D3(BJ)": 13.37, "r²SCAN-D4": 13.39, "B2GP-PLYP-D3(BJ)": 13.34, "CCSD(T)": 13.33}, {"member": "e⁻ + ReO2(NH2) → ReO2⁺ + NH2 + 2 e⁻ (X = NH2, amido)", "note": "The singlet of ReO2⁺ lies too close to its triplet to be sure of its spin.", "ωB97M-V": 14.06, "PBE0-D3(BJ)": 13.86, "r²SCAN-D4": 13.76, "B2GP-PLYP-D3(BJ)": 13.78, "CCSD(T)": 13.86}, {"member": "e⁻ + ReO2(NMe2) → ReO2⁺ + NMe2 + 2 e⁻ (X = NMe2, dimethylamido)", "note": "The singlet of ReO2⁺ lies too close to its triplet to be sure of its spin.", "ωB97M-V": 13.79, "PBE0-D3(BJ)": 13.62, "r²SCAN-D4": 13.52, "B2GP-PLYP-D3(BJ)": 13.69, "CCSD(T)": 13.72}, {"member": "e⁻ + ReO2(OH) → ReO2⁺ + OH + 2 e⁻ (X = OH, hydroxo)", "note": "The singlet of ReO2⁺ lies too close to its triplet to be sure of its spin.", "ωB97M-V": 14.59, "PBE0-D3(BJ)": 14.35, "r²SCAN-D4": 14.35, "B2GP-PLYP-D3(BJ)": 14.31, "CCSD(T)": 14.4}, {"member": "e⁻ + ReO2(OMe) → ReO2⁺ + OCH3 + 2 e⁻ (X = OMe, methoxo)", "note": "The singlet of ReO2⁺ lies too close to its triplet to be sure of its spin.", "ωB97M-V": 14.16, "PBE0-D3(BJ)": 13.92, "r²SCAN-D4": 13.88, "B2GP-PLYP-D3(BJ)": 14.01, "CCSD(T)": 14.07}], "agreement": {"margin": 0.05, "all methods": {"on_each_member's_sign": {"agree": 9, "disagree": 0}, "on_each_pair's_order": {"agree": 34, "disagree": 1, "too_close_to_tell": 1}}, "PBE0-D3(BJ) against ωB97M-V": {"on_each_member's_sign": {"agree": 9, "disagree": 0}, "on_each_pair's_order": {"agree": 35, "disagree": 0, "too_close_to_tell": 1}, "mean_difference": -0.183, "mean_absolute_difference_as_percent_of_the_mean_size": 1.3, "mean_absolute_difference_in_changes_between_members_as_percent_of_their_mean_size": 7.4}, "r²SCAN-D4 against ωB97M-V": {"on_each_member's_sign": {"agree": 9, "disagree": 0}, "on_each_pair's_order": {"agree": 34, "disagree": 0, "too_close_to_tell": 2}, "mean_difference": -0.219, "mean_absolute_difference_as_percent_of_the_mean_size": 1.6, "mean_absolute_difference_in_changes_between_members_as_percent_of_their_mean_size": 11.6}, "B2GP-PLYP-D3(BJ) against ωB97M-V": {"on_each_member's_sign": {"agree": 9, "disagree": 0}, "on_each_pair's_order": {"agree": 35, "disagree": 0, "too_close_to_tell": 1}, "mean_difference": -0.241, "mean_absolute_difference_as_percent_of_the_mean_size": 1.7, "mean_absolute_difference_in_changes_between_members_as_percent_of_their_mean_size": 14.0}, "CCSD(T) against ωB97M-V": {"on_each_member's_sign": {"agree": 9, "disagree": 0}, "on_each_pair's_order": {"agree": 35, "disagree": 0, "too_close_to_tell": 1}, "mean_difference": -0.161, "mean_absolute_difference_as_percent_of_the_mean_size": 1.2, "mean_absolute_difference_in_changes_between_members_as_percent_of_their_mean_size": 7.6}}}, {"quantity": "the threshold at 0 K of dissociative attachment, with the electron on what remains, in eV", "methods_and_checks": ["A threshold is the least energy that an electron has to bring for the parts at rest, with no barrier or resonance calculated, and a negative one means that the step gives out energy. Single points in PySCF, in a triple-zeta basis with diffuse functions (quadruple zeta for CCSD(T)), on ωB97X-D3(BJ) structures, with a shared spin–orbit shift and, unless the value is vertical, zero-point energy. A member may never have been made. Each ion has the lowest form that any start reached. Other isomers weren't searched for, and may lie lower. Thresholds of attachment aren't checked against measurements."], "members": [{"member": "e⁻ + ReO2H → ReO2⁻ + H (X = H)", "note": "The singlet of ReO2H lies too close to its triplet to be sure of its spin.", "ωB97M-V": 0.72, "PBE0-D3(BJ)": 0.85, "r²SCAN-D4": 1.01, "B2GP-PLYP-D3(BJ)": 0.82, "CCSD(T)": 0.79}, {"member": "e⁻ + ReO2Me → ReO2⁻ + CH3 (X = Me)", "ωB97M-V": 0.86, "PBE0-D3(BJ)": 0.97, "r²SCAN-D4": 1.0, "B2GP-PLYP-D3(BJ)": 1.08, "CCSD(T)": 0.92}, {"member": "e⁻ + ReO2F → ReO2⁻ + F (X = F)", "ωB97M-V": 3.45, "PBE0-D3(BJ)": 3.48, "r²SCAN-D4": 3.79, "B2GP-PLYP-D3(BJ)": 3.7, "CCSD(T)": 3.57}, {"member": "e⁻ + ReO2Cl → ReO2⁻ + Cl (X = Cl)", "ωB97M-V": 2.17, "PBE0-D3(BJ)": 2.31, "r²SCAN-D4": 2.52, "B2GP-PLYP-D3(BJ)": 2.49, "CCSD(T)": 2.3}, {"member": "e⁻ + ReO2Br → ReO2⁻ + Br (X = Br)", "ωB97M-V": 1.47, "PBE0-D3(BJ)": 1.71, "r²SCAN-D4": 1.93, "B2GP-PLYP-D3(BJ)": 1.94, "CCSD(T)": 1.68}, {"member": "e⁻ + ReO2(NH2) → ReO2⁻ + NH2 (X = NH2, amido)", "ωB97M-V": 2.11, "PBE0-D3(BJ)": 2.2, "r²SCAN-D4": 2.3, "B2GP-PLYP-D3(BJ)": 2.38, "CCSD(T)": 2.21}, {"member": "e⁻ + ReO2(NMe2) → ReO2⁻ + NMe2 (X = NMe2, dimethylamido)", "ωB97M-V": 1.84, "PBE0-D3(BJ)": 1.96, "r²SCAN-D4": 2.06, "B2GP-PLYP-D3(BJ)": 2.29, "CCSD(T)": 2.07}, {"member": "e⁻ + ReO2(OH) → ReO2⁻ + OH (X = OH, hydroxo)", "ωB97M-V": 2.64, "PBE0-D3(BJ)": 2.69, "r²SCAN-D4": 2.89, "B2GP-PLYP-D3(BJ)": 2.91, "CCSD(T)": 2.75}, {"member": "e⁻ + ReO2(OMe) → ReO2⁻ + OCH3 (X = OMe, methoxo)", "ωB97M-V": 2.21, "PBE0-D3(BJ)": 2.26, "r²SCAN-D4": 2.43, "B2GP-PLYP-D3(BJ)": 2.6, "CCSD(T)": 2.42}], "agreement": {"margin": 0.05, "all methods": {"on_each_member's_sign": {"agree": 9, "disagree": 0}, "on_each_pair's_order": {"agree": 34, "disagree": 1, "too_close_to_tell": 1}}, "PBE0-D3(BJ) against ωB97M-V": {"on_each_member's_sign": {"agree": 9, "disagree": 0}, "on_each_pair's_order": {"agree": 35, "disagree": 0, "too_close_to_tell": 1}, "mean_difference": 0.107, "mean_absolute_difference_as_percent_of_the_mean_size": 5.5, "mean_absolute_difference_in_changes_between_members_as_percent_of_their_mean_size": 7.2}, "r²SCAN-D4 against ωB97M-V": {"on_each_member's_sign": {"agree": 9, "disagree": 0}, "on_each_pair's_order": {"agree": 34, "disagree": 0, "too_close_to_tell": 2}, "mean_difference": 0.273, "mean_absolute_difference_as_percent_of_the_mean_size": 14.1, "mean_absolute_difference_in_changes_between_members_as_percent_of_their_mean_size": 11.5}, "B2GP-PLYP-D3(BJ) against ωB97M-V": {"on_each_member's_sign": {"agree": 9, "disagree": 0}, "on_each_pair's_order": {"agree": 35, "disagree": 0, "too_close_to_tell": 1}, "mean_difference": 0.304, "mean_absolute_difference_as_percent_of_the_mean_size": 15.7, "mean_absolute_difference_in_changes_between_members_as_percent_of_their_mean_size": 13.8}, "CCSD(T) against ωB97M-V": {"on_each_member's_sign": {"agree": 9, "disagree": 0}, "on_each_pair's_order": {"agree": 35, "disagree": 0, "too_close_to_tell": 1}, "mean_difference": 0.138, "mean_absolute_difference_as_percent_of_the_mean_size": 7.1, "mean_absolute_difference_in_changes_between_members_as_percent_of_their_mean_size": 7.4}}}]}